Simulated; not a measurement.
{"formula": "C12H10N2O4S", "space_group": "P-1", "property": "Bader charges", "method": {"name": "r²SCAN+rVV10, with Bader's analysis of the density", "program": "our DFT code", "known_error": "In our tests on over 100 crystals, our DFT code's and VASP's mean charges of an element differed by 0.01 e in the median, and by about 0.3 e at most, in perchlorates, where our DFT code's match a calculation with all the electrons."}, "notes": ["Sites are numbered by element in the order of the structure's list, and are given only where an element's atoms differ by 0.05 e or more.", "A Bader charge is not an oxidation state: in a salt it's usually smaller, and in an alloy it also counts how the atoms share the space.", "Our own script averages the atoms' charges, and gives any maximum of the density on a bond between two like atoms of a non-metal or metalloid to those atoms.", "The remaining notes are on the crystal's structure and ground state.", "In a crystal of molecules, the gap in r²SCAN+rVV10 was typically 35 to 45% narrower than by G₀W₀ in our tests."], "structure": {"cell": {"a": 8.011, "b": 8.363, "c": 9.365, "alpha": 85.8, "beta": 68.79, "gamma": 76.26}, "sites": [["C", "2i", 0.0072, 0.3998, 0.2231], ["C", "2i", 0.0495, 0.5461, 0.1601], ["C", "2i", 0.1691, 0.1392, 0.537], ["C", "2i", 0.1245, 0.2515, 0.1562], ["C", "2i", 0.2271, 0.0321, 0.6392], ["C", "2i", 0.2431, 0.2767, 0.4857], ["C", "2i", 0.2064, 0.5451, 0.0306], ["C", "2i", 0.2819, 0.249, 0.0293], ["C", "2i", 0.327, 0.3953, 0.9619], ["C", "2i", 0.3583, 0.0617, 0.6923], ["C", "2i", 0.3747, 0.3072, 0.5369], ["C", "2i", 0.4306, 0.1994, 0.6402], ["H", "2i", -0.0365, 0.664, 0.2081], ["H", "2i", 0.1136, 0.5995, 0.6753], ["H", "2i", 0.065, 0.1171, 0.4975], ["H", "2i", 0.0971, 0.1344, 0.2034], ["H", "2i", 0.172, 0.9239, 0.6783], ["H", "2i", 0.1976, 0.361, 0.4068], ["H", "2i", 0.3729, 0.1323, 0.9833], ["H", "2i", 0.4048, 0.977, 0.7703], ["H", "2i", 0.4327, 0.4136, 0.497], ["H", "2i", 0.5029, 0.491, 0.2072], ["O", "2i", 0.12, 0.8279, 0.0258], ["O", "2i", 0.2767, 0.6841, 0.4138], ["O", "2i", 0.3395, 0.9008, 0.2169], ["O", "2i", 0.3798, 0.7099, 0.8582], ["N", "2i", 0.2361, 0.7041, 0.9692], ["N", "2i", 0.4831, 0.3942, 0.8334], ["S", "2i", 0.4046, 0.7587, 0.2936]], "relaxed_in": "r²SCAN+rVV10", "starting_structure": "a measured one from the Crystallography Open Database"}, "values": {"mean_charges_e": {"C": 0.03, "H": 0.13, "O": -0.94, "N": -0.56, "S": 3.15}, "charges_of_unlike_sites_e": {"C1": -0.02, "C2": 0.0, "C3": -0.02, "C4": -0.01, "C5": -0.01, "C6": -0.01, "C7": 0.27, "C8": 0.01, "C9": 0.44, "C10": 0.0, "C11": -0.02, "C12": -0.22, "H1": 0.12, "H2": 0.09, "H3": 0.07, "H4": 0.1, "H5": 0.06, "H6": 0.08, "H7": 0.1, "H8": 0.13, "H9": 0.07, "H10": 0.52, "O1": -0.45, "O2": -1.38, "O3": -1.37, "O4": -0.54, "N1": 0.33, "N2": -1.45}, "mean_basin_volumes_Å3": {"C": 10.6, "H": 5.9, "O": 17.7, "N": 10.3, "S": 5.7}}, "ground_state": {"method": "r²SCAN+rVV10", "program": "our DFT code", "energy_above_hull_meV_per_atom": 361, "magnetic_order": "none"}, "notes_on_the_results": {"notes": ["The remaining notes are on the crystal's structure and ground state.", "Its volume ends 8% smaller and its cell's c ends 6% shorter than in the measured structure from which it began. The calculation leaves out thermal and zero-point expansion."]}, "run_times": {"this_property": ["Our DFT code, r²SCAN+rVV10 single point with Bader charges (58 atoms, 80 k-points): 48 s on 16 vCPUs (Intel Xeon)."]}}